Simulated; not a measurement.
{"film": "amorphous In–Ga–Zn oxide (In:Ga:Zn = 3:1:1)", "defect": "one H in an oxygen vacancy", "method": "Plane-wave PAW DFT in VASP 6.6.1, with the potentials In_d, Ga_d_GW, Zn, O and H, at 450 eV, in a periodic amorphous cell of about 72 metal atoms, made self-consistent at the one k-point (¼, ¼, ¼). Each run begins with a rough one in PBEsol, which in a charged cell gives a BRMIX warning, as it starts from neutral atoms. Every run is a single point at a structure that r²SCAN relaxed in our DFT code, in a cell that a learned potential had quenched. A defect's structure is a minimum from a search about one site. It needn't be the lowest there, nor its charge the stable one. The cell has one defect for about 100 O, and a uniform background cancels any charge. Its O are matched to the perfect film's by the least movement, which also names any vacant site, and a distance from the defect is from the nearest of that site and its H. r²SCAN and LAK are meta-GGAs, and HSE06 is a screened hybrid. A quadrupole coupling, as NMR sees it, is C_Q = eQV_zz/h, where V_zz is the largest principal value in size of the electric field gradient at the nucleus, with the atoms at rest and no spin. η is that tensor's asymmetry, from 0 to 1, and near 1 the sign of C_Q means little. Q is 2.85783 for ²H, −25.58 for ¹⁷O, 772 for ¹¹⁵In, 107 for ⁷¹Ga and 122 for ⁶⁷Zn, in mb (Pyykkö, Mol. Phys. 116, 1328, 2018), the last good to 8%. The cores are frozen, so their polarisation is left out. The atoms described are any H, any hydroxyl's O, the nearest metal to any H on metal and, where electrons are trapped, the nearby metal or pair of metals whose spheres gain most s electrons in r²SCAN. Beside an H, those must also match the metals that hold the electrons in our DFT code. If that leaves no O or no metal, the most changed one is added, which is that within 4 Å whose 1s level the defect moves most, up or down. In, Ga and Zn count as bonded to O within 2.65, 2.35 and 2.5 Å, and to H within 2.45, 2.2 and 2.25, and H to O within 1.3.", "film's_making": "The film is modelled by 8 cubic, periodic and stoichiometric cells of 168 atoms, with no surface and no hydrogen of their own. A learned potential cooled each from a melt, at 10 K/ps from 1,900 to 700 K, at no pressure. r²SCAN relaxed the cells to zero pressure, though a cube keeps a shear stress of about 1 GPa, and aged them: it put a vacancy (neutral, and +2) or a proton at each O, or a hydride beside each metal atom, relaxed, undid that and relaxed again, and kept any form that was over 0.04 eV lower with no O–O or metal–metal bond. A wider search can still find lower ones. A sputtered or ALD film isn't made so, and its structure may differ.", "known_errors": "Against PySCF's r²SCAN with all electrons in 11 small molecules, the gradients at In, Ga and Zn were on average 10 to 12% too small with the usual potentials, and 2 to 4% with semicore ones, which free the next s and p shells. With either they were about 4% too small at O, and 3% too large at H. In four cells of amorphous InGaZnO₄, semicore potentials raised In's by 10%, Ga's by 9% and Zn's by 4%. No value here is corrected for that. In five defects' cells with the usual potentials, a cutoff of 600 eV or four k-points moved an element's in r²SCAN by under 1% on average. No larger cell was tried, and no second code has repeated a film.", "lab_check": "Against seven measured couplings of Zn, Ga and O in crystalline oxides and hydroxides, r²SCAN's median miss was 20%, which misses our bar of 15%, LAK's 20% and HSE06's 18%. r²SCAN's were 20 to 26% too small at three Ga, 43% at the one Zn, and up to 17% too large at three O. With semicore potentials, which we tried afterwards, its median miss was 18%. We found none at In or H, or in a film.", "series": "Quadrupole couplings: single H atoms in oxygen vacancies in amorphous In–Ga–Zn oxide (In:Ga:Zn = 3:1:1)", "cell": {"name": "cell 8, site 110", "atoms_with_no_defect": "In42 Ga14 Zn14 O98", "side_Å": 12.97, "film's_density_g/cm³": 6.27}, "charge": "+1", "hydrogen_is": "H on metal", "metals_about_the_vacant_site_in_the_perfect_film": "In2Zn2", "atoms_within_4_Å_of_the_defect_or_described_below,_by_their_numbers_in_this_cell,_xyz_in_Å": "the vacant site: -0.04 -0.05 0.37; H 167: 0.00 0.00 0.00; Zn 69: 1.17 -1.27 0.34; Zn 64: -1.77 0.21 -0.13; In 33: 1.50 1.71 1.13; O 76: -2.17 0.08 1.91; O 125: 2.19 -0.25 1.78; In 19: -1.38 -1.92 1.84; O 96: 0.19 -2.84 0.85; O 82: -2.18 -1.81 -0.26; O 135: 2.41 1.54 -0.76; O 156: -2.17 2.21 -0.21; O 140: 0.33 1.81 2.85; O 144: 2.79 -1.31 -0.65; O 146: -2.48 0.23 -2.08; O 70: 0.68 -0.41 -3.25; In 31: -0.81 0.94 -3.13; In 35: 2.51 0.08 -2.28; O 160: -0.29 -1.36 3.57; Zn 67: -0.80 -3.25 -1.11; Ga 48: -0.88 3.39 -0.82; O 162: 0.58 3.54 0.28; O 143: -0.17 2.73 -2.35; In 39: -1.25 0.67 3.80; In 41: 1.65 -0.21 3.82; O 89: 0.99 -3.08 -2.23", "nuclei": [{"nucleus": "²H of atom 167", "is": "an H on metal", "neighbours_(and_how_many_O_each_metal_has)": "Zn at 1.76 Å (3 O), Zn at 1.79 Å (4 O); nearest O at 2.83 and 2.84 Å", "C_Q_MHz": {"r²SCAN": 0.049, "LAK": 0.05, "HSE06": 0.052}, "η": {"r²SCAN": 0.32, "LAK": 0.32, "HSE06": 0.31}}, {"nucleus": "¹⁷O of atom 76", "is": "the most changed O within 4 Å", "neighbours_(and_how_many_O_each_metal_has)": "Ga at 1.89 Å (4 O), Zn at 2.08 Å (4 O), In at 2.15 Å (5 O), In at 2.18 Å (6 O)", "from_the_defect_Å": 2.64, "in_the_perfect_film": "Ga at 1.86 Å (4 O), In at 2.14 Å (6 O), Zn at 2.15 Å (5 O), In at 2.17 Å (6 O)", "moved_from_there_Å": 0.17, "in_the_perfect_film_in_r²SCAN": {"C_Q_MHz": 4.2, "η": 0.49}, "C_Q_MHz": {"r²SCAN": 3.43, "LAK": 3.2, "HSE06": 3.62}, "η": {"r²SCAN": 0.59, "LAK": 0.62, "HSE06": 0.58}}, {"nucleus": "⁶⁷Zn of atom 69", "is": "the nearest metal to an H on metal", "neighbours": "O at 1.90, 1.92 and 2.04 Å; H at 1.76 Å; nearest metal In at 3.03 Å", "from_the_defect_Å": 1.71, "in_the_perfect_film": "O at 1.88, 1.94, 1.95 and 2.11 Å; nearest metal In at 2.89 Å", "moved_from_there_Å": 0.23, "in_the_perfect_film_in_r²SCAN": {"C_Q_MHz": 29.1, "η": 0.8}, "C_Q_MHz": {"r²SCAN": -22.6, "LAK": -22.7, "HSE06": -23.4}, "η": {"r²SCAN": 0.78, "LAK": 0.8, "HSE06": 0.77}}], "other_atoms_within_4_Å": {"columns": "the atom (and its neighbours), its distance from the defect in Å, C_Q in MHz in the perfect film in r²SCAN, the same here in r²SCAN, LAK and HSE06, and η here in r²SCAN", "rows": ["Zn 64 (4 O and 1 H, was 5 O) 1.79 16.8 18.4 18.6 18.1 0.33", "In 33 (5 O, was 6 O) 2.46 -197 -258 -258 -275 0.88", "O 125 (In3Zn) 2.64 -2.62 1.61 1.45 1.77 0.72", "In 19 (5 O, was 6 O) 2.73 131 177 175 184 0.44", "O 96 (In2Zn2) 2.84 -2.07 3.04 2.79 3.22 0.79", "O 82 (In2Zn2, was In2GaZn2) 2.84 2.14 -1.68 -1.57 -1.79 0.52", "O 135 (In3) 2.96 4.94 5.24 4.81 5.56 0.69", "O 156 (In2GaZn) 3.10 2.65 2.77 2.59 2.88 0.52", "O 140 (In3Ga) 3.12 4.02 4.40 4.08 4.64 0.56", "O 144 (In3Zn) 3.15 -1.44 -1.85 -1.79 -1.89 0.73", "O 146 (In2GaZn) 3.25 3.05 2.69 2.55 2.84 0.84", "O 70 (In3) 3.34 6.24 6.21 5.71 6.52 0.17", "In 31 (4 O) 3.36 -140 -137 -135 -144 0.66", "In 35 (5 O) 3.39 -246 -211 -209 -225 0.30", "O 160 (In4) 3.47 -3.31 3.74 3.52 3.91 0.59", "Zn 67 (6 O) 3.52 -17.2 15.6 16.0 15.6 0.87", "Ga 48 (4 O) 3.60 11.5 11.1 11.0 11.5 0.73", "O 162 (InGa2, was In2Ga2) 3.60 4.71 4.99 4.70 5.17 0.21", "O 143 (In2Ga) 3.60 6.15 6.04 5.64 6.28 0.28", "In 39 (6 O) 3.71 156 171 169 181 0.71", "In 41 (6 O) 3.85 162 145 146 152 0.20", "O 89 (In2Zn2) 3.93 2.55 2.77 2.61 2.92 0.22"]}, "run_times": ["r²SCAN ground state, with core levels and field gradients, in VASP, 2 runs (168 atoms): 690 to 812 s each on 16 vCPUs (AMD EPYC).", "LAK ground state, with core levels and field gradients, in VASP (168 atoms): 735 s on 16 vCPUs (Intel Xeon).", "HSE06 ground state, with core levels and field gradients, in VASP (168 atoms): 3,619 s on 16 vCPUs (AMD EPYC)."]}